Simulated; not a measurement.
{"formula": "C5H9Br4FeN2", "space_group": "P2_1", "property": "band gap", "method": {"name": "HSE06, without phonons or spin–orbit coupling", "program": "dft", "known_error": "In our tests on 44 magnetic insulators of 3d metals, HSE06 missed the measured gap, mostly an edge of absorption, by 0.7 eV on average, and was usually too wide."}, "notes": ["Excitations within a partly filled d shell can absorb light far below this gap.", "Coordinates of k are in the reciprocal axes of the conventional cell.", "The remaining notes are on the crystal's structure and ground state.", "r²SCAN+rVV10 can choose the wrong magnetic order, or give one to a crystal that really has none."], "caution": "The crystal's structure or ground state is in some doubt; see the notes after the results.", "values": {"band_gap_eV": 3.12, "gap_type": "direct", "valence_top_at": "zone-boundary point k = (0.5, 0, −0.5)", "conduction_bottom_at": "zone-boundary point k = (0.5, 0, −0.5)", "least_direct_gap_eV": 3.12}, "structure": {"cell": {"a": 6.685, "b": 14.053, "c": 6.478, "beta": 90.02}, "sites": [["N", "2a", 0.1226, 0, 0.4085], ["N", "2a", 0.0865, 0.6, 0.4586], ["H", "2a", 0.0289, 0.4751, 0.8778], ["H", "2a", 0.1735, 0.7381, 0.3857], ["H", "2a", 0.1766, 0.059, 0.7101], ["H", "2a", 0.0958, 0.6675, 0.1728], ["H", "2a", 0.3233, 0.8979, 0.5169], ["H", "2a", 0.2743, 0.8955, 0.2459], ["H", "2a", 0.2958, 0.6058, 0.7101], ["H", "2a", 0.3332, 0.6465, 0.2886], ["H", "2a", 0.4294, 0.9854, 0.3509], ["Fe", "2a", 0.2396, 0.3068, 0.2306], ["C", "2a", 0.0276, 0.5128, 0.7332], ["C", "2a", 0.0844, 0.0535, 0.574], ["C", "2a", 0.1594, 0.5757, 0.6499], ["C", "2a", 0.1788, 0.6673, 0.3171], ["C", "2a", 0.2992, 0.9408, 0.3795], ["Br", "2a", 0.1021, 0.8186, 0.8505], ["Br", "2a", 0.2788, 0.2943, 0.5873], ["Br", "2a", 0.3992, 0.4463, 0.1186], ["Br", "2a", 0.369, 0.168, 0.0786]], "relaxed_in": "r²SCAN+rVV10", "starting_structure": "one from the Crystallography Open Database, whose cell is measured, but whose atoms' places may be assumed or poorly refined"}, "ground_state": {"method": "r²SCAN+rVV10", "program": "dft", "energy_above_hull_meV_per_atom": 167, "band_gap_eV": 1.93, "magnetic_order": "antiferromagnetic"}, "notes_on_the_results": {"notes": ["The remaining notes are on the crystal's structure and ground state.", "The crystal's relaxation moved far from the starting structure.", "Its volume ends 7% smaller than in the measured structure from which it began. The calculation leaves out thermal and zero-point expansion."]}, "run_times": {"this_property": ["HSE06 single point with band energies (42 atoms, 12 k-points, bands at 8 k-points, spin-polarised): 39 s on 32 vCPUs (AMD EPYC)."]}}